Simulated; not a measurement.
{"formula": "CsYCdSe3", "space_group": "Cmcm", "property": "formation and cohesive energy", "units": {"formation energy": "eV per atom", "cohesive energy": "eV per atom"}, "notes": ["The measured volume is a single paper's, mostly at room temperature, and other papers' can differ from it by 1 or 2%.", "These energies are for 0 K, without zero-point motion, and without spin–orbit coupling unless their method names it.", "The starting structure is a measured one from the Crystallography Open Database, with 12 atoms in the primitive cell.", "A method without structure_from relaxed the crystal itself. Its time sums all of its runs on this crystal, with any search of magnetic orders. A method with structure_from starts from that ground state, whose runs its time leaves out, and so does one with relaxed_again_from, which then relaxes the crystal by its own method. Runs on elements and free atoms, which many crystals share, are mostly left out too. Machines differ, so like runs' times can differ severalfold. K-points are counted before symmetry."], "calculated": {"the local density approximation": [{"method": "LDA", "program": "our DFT code", "notes": ["Its PAW files were made for PBE, and in tests two programs' LDA formation energies typically differed by 0.01 eV per atom, and by 0.02 in oxides."], "values": {"formation energy": -1.392}, "volume_above_measured_percent": -6.0, "vCPU_hours": 0.089, "longest_run": "Our DFT code, LDA single point with band energies (12 atoms, 48 k-points, bands at 52 k-points): 23 s on 4 vCPUs (AMD EPYC)"}], "GGAs": [{"method": "BLYP", "program": "our DFT code", "values": {"formation energy": -1.431}, "volume_above_measured_percent": 14.5, "vCPU_hours": 0.21, "longest_run": "Our DFT code, BLYP relaxation (12 atoms, 24 k-points, 4 steps): 31 s on 4 vCPUs (AMD EPYC)"}, {"method": "PBE", "program": "VASP 6.6.1", "values": {"formation energy": -1.385}, "volume_above_measured_percent": 6.3}, {"method": "PBE", "program": "our DFT code", "values": {"formation energy": -1.385}, "volume_above_measured_percent": 6.3, "vCPU_hours": 0.1, "longest_run": "Our DFT code, PBE single point (12 atoms, 120 k-points): 29 s on 4 vCPUs (AMD EPYC)"}, {"method": "PBEsol", "program": "our DFT code", "values": {"formation energy": -1.376}, "volume_above_measured_percent": -1.1, "vCPU_hours": 0.086, "longest_run": "Our DFT code, PBEsol single point with band energies (12 atoms, 48 k-points, bands at 49 k-points): 25 s on 4 vCPUs (AMD EPYC)"}, {"method": "PBEsol", "program": "VASP 6.6.1", "values": {"formation energy": -1.375}, "volume_above_measured_percent": -1.4}, {"method": "revPBE", "program": "our DFT code", "values": {"formation energy": -1.351}, "volume_above_measured_percent": 11.9, "vCPU_hours": 0.11, "longest_run": "Our DFT code, revPBE single point (12 atoms, 120 k-points): 29 s on 4 vCPUs (AMD EPYC)"}, {"method": "RPBE", "program": "our DFT code", "values": {"formation energy": -1.343}, "volume_above_measured_percent": 13.6, "vCPU_hours": 0.26, "longest_run": "Our DFT code, RPBE relaxation (12 atoms, 120 k-points, 2 steps): 34 s on 16 vCPUs (Intel Xeon)"}], "GGAs with dispersion forces": [{"method": "BEEF-vdW", "program": "VASP 6.6.1", "values": {"formation energy": -1.401}, "volume_above_measured_percent": 8.2}, {"method": "optB86b-vdW", "program": "VASP 6.6.1", "values": {"formation energy": -1.418}, "volume_above_measured_percent": 0.3}, {"method": "PBE+D3", "program": "our DFT code", "values": {"formation energy": -1.382}, "volume_above_measured_percent": -0.2, "vCPU_hours": 0.093, "longest_run": "Our DFT code, PBE+D3 single point (12 atoms, 120 k-points): 25 s on 4 vCPUs (AMD EPYC)"}, {"method": "rev-vdW-DF2", "program": "VASP 6.6.1", "values": {"formation energy": -1.406}, "volume_above_measured_percent": 0.5}, {"method": "revPBE+D3", "program": "our DFT code", "values": {"formation energy": -1.36}, "volume_above_measured_percent": -0.5, "vCPU_hours": 0.1, "longest_run": "Our DFT code, revPBE+D3 single point (12 atoms, 120 k-points): 27 s on 4 vCPUs (AMD EPYC)"}, {"method": "rVV10", "program": "VASP 6.6.1", "values": {"formation energy": -1.373}, "volume_above_measured_percent": 3.1}, {"method": "vdW-DF-cx", "program": "VASP 6.6.1", "values": {"formation energy": -1.405}, "volume_above_measured_percent": -1.2}, {"method": "vdW-DF2", "program": "VASP 6.6.1", "values": {"formation energy": -1.424}, "volume_above_measured_percent": 11.6}, {"method": "vdW-DF3-opt2", "program": "VASP 6.6.1", "values": {"formation energy": -1.403}, "volume_above_measured_percent": -0.5}], "meta-GGAs": [{"method": "LAK", "program": "VASP 6.6.1", "values": {"formation energy": -1.569}, "volume_above_measured_percent": 7.0, "notes_on_the_results": {"notes": ["Its formation energy is from bcc Cs (space group Im-3m), hcp Y (space group P6_3/mmc, ferromagnetic in LAK, unlike the real metal), hcp Cd (space group P6_3/mmc) and trigonal Se (space group P3_121)."]}}, {"method": "MS2", "program": "VASP 6.6.1", "values": {"formation energy": -1.467}, "volume_above_measured_percent": 2.7, "notes_on_the_results": {"notes": ["Its formation energy is from bcc Cs (space group Im-3m), hcp Y (space group P6_3/mmc, ferromagnetic in MS2, unlike the real metal), hcp Cd (space group P6_3/mmc) and trigonal Se (space group P3_121)."]}}, {"method": "revTPSS", "program": "VASP 6.6.1", "notes": ["In our tests this functional took one or more elements, which it isn't run on, to energies that seem too low by over 0.1 eV per atom. A compound could do the same."], "values": {"formation energy": -1.448}, "volume_above_measured_percent": 2.9}, {"method": "r²SCAN", "program": "our DFT code", "values": {"formation energy": -1.613, "cohesive energy": 3.86}, "volume_above_measured_percent": 3.8, "vCPU_hours": 0.14, "longest_run": "Our DFT code, r²SCAN single point (12 atoms, 120 k-points): 17 s on 4 vCPUs (AMD EPYC)", "notes_on_the_results": {"notes": ["Its formation energy is from bcc Cs (space group Im-3m), hcp Y (space group P6_3/mmc, ferromagnetic in r²SCAN, unlike the real metal; the moments lower it by about 40 meV per atom), hcp Cd (space group P6_3/mmc) and trigonal Se (space group P3_121)."]}}, {"method": "r²SCAN", "program": "VASP 6.6.1", "values": {"formation energy": -1.614, "cohesive energy": 3.86}, "volume_above_measured_percent": 3.8, "notes_on_the_results": {"notes": ["Its formation energy is from bcc Cs (space group Im-3m), hcp Y (space group P6_3/mmc, ferromagnetic in r²SCAN, unlike the real metal; the moments lower it by about 40 meV per atom), hcp Cd (space group P6_3/mmc) and trigonal Se (space group P3_121)."]}}, {"method": "r²SCAN", "program": "ABINIT 10.8.3", "values": {"formation energy": -1.611}, "volume_above_measured_percent": 4.0, "notes_on_the_results": {"notes": ["Its formation energy is from bcc Cs (space group Im-3m), hcp Y (space group P6_3/mmc, ferromagnetic in r²SCAN, unlike the real metal; the moments lower it by about 40 meV per atom), hcp Cd (space group P6_3/mmc) and trigonal Se (space group P3_121)."]}}, {"method": "r²SCAN+D3", "program": "our DFT code", "values": {"formation energy": -1.615}, "volume_above_measured_percent": 0.8, "vCPU_hours": 0.099, "longest_run": "Our DFT code, r²SCAN+D3 relaxation (12 atoms, 24 k-points, 6 steps): 18 s on 4 vCPUs (AMD EPYC)", "notes_on_the_results": {"notes": ["Its formation energy is from bcc Cs (space group Im-3m), hcp Y (space group P6_3/mmc, ferromagnetic in r²SCAN+D3, unlike the real metal; the moments lower it by about 40 meV per atom), hcp Cd (space group P6_3/mmc) and trigonal Se (space group P3_121)."]}}, {"method": "r²SCAN+D4", "program": "our DFT code", "values": {"formation energy": -1.604}, "volume_above_measured_percent": 2.0, "vCPU_hours": 0.23, "longest_run": "Our DFT code, r²SCAN+D4 single point with band energies (12 atoms, 24 k-points, bands at 49 k-points): 33 s on 16 vCPUs (Intel Xeon)", "notes_on_the_results": {"notes": ["Its formation energy is from bcc Cs (space group Im-3m), hcp Y (space group P6_3/mmc, ferromagnetic in r²SCAN+D4, unlike the real metal; the moments lower it by about 40 meV per atom), hcp Cd (space group P6_3/mmc) and trigonal Se (space group P3_121)."]}}, {"method": "r²SCAN+rVV10", "program": "our DFT code", "values": {"formation energy": -1.613, "cohesive energy": 4.04}, "volume_above_measured_percent": 0.5, "vCPU_hours": 0.18, "longest_run": "Our DFT code, r²SCAN+rVV10 single point (12 atoms, 120 k-points): 30 s on 4 vCPUs (AMD EPYC)", "notes_on_the_results": {"notes": ["Its formation energy is from bcc Cs (space group Im-3m), hcp Y (space group P6_3/mmc, ferromagnetic in r²SCAN+rVV10, unlike the real metal; the moments lower it by about 40 meV per atom), hcp Cd (space group P6_3/mmc) and trigonal Se (space group P3_121)."]}}, {"method": "SCAN", "program": "VASP 6.6.1", "values": {"formation energy": -1.575}, "volume_above_measured_percent": 2.9, "notes_on_the_results": {"notes": ["Its formation energy is from bcc Cs (space group Im-3m), hcp Y (space group P6_3/mmc, ferromagnetic in SCAN, unlike the real metal), hcp Cd (space group P6_3/mmc) and trigonal Se (space group P3_121)."]}}], "hybrid functionals": [{"method": "B3LYP", "program": "our DFT code", "values": {"formation energy": -1.605}, "volume_above_measured_percent": 11.2, "vCPU_hours": 0.48, "longest_run": "Our DFT code, B3LYP relaxation (12 atoms, 20 k-points, 6 steps): 51 s on 16 vCPUs (AMD EPYC)", "notes_on_the_results": {"notes": ["Its formation energy is from bcc Cs (space group Im-3m), hcp Y (space group P6_3/mmc, antiferromagnetic in the lowest state that our search found in B3LYP, unlike the real metal), hcp Cd (space group P6_3/mmc) and trigonal Se (space group P3_121)."]}}, {"method": "HSE06", "program": "our DFT code", "values": {"formation energy": -1.553}, "volume_above_measured_percent": 4.8, "vCPU_hours": 0.39, "longest_run": "Our DFT code, HSE06 relaxation (12 atoms, 20 k-points, 5 steps): 41 s on 16 vCPUs (AMD EPYC)", "notes_on_the_results": {"notes": ["Its formation energy is from bcc Cs (space group Im-3m), hcp Y (space group P6_3/mmc, ferromagnetic in the lowest state that our search found in HSE06, unlike the real metal; the moments lower it by about 50 meV per atom), hcp Cd (space group P6_3/mmc) and trigonal Se (space group P3_121)."]}}, {"method": "HSE06", "program": "VASP 6.6.1", "values": {"formation energy": -1.557}, "volume_above_measured_percent": 4.6, "notes_on_the_results": {"notes": ["Its formation energy is from bcc Cs (space group Im-3m), hcp Y (space group P6_3/mmc, ferromagnetic in the lowest state that our search found in HSE06, unlike the real metal; the moments lower it by about 50 meV per atom), hcp Cd (space group P6_3/mmc) and trigonal Se (space group P3_121)."]}}, {"method": "HSE06+D3", "program": "our DFT code", "values": {"formation energy": -1.592}, "volume_above_measured_percent": -3.9, "vCPU_hours": 0.67, "longest_run": "Our DFT code, HSE06+D3 relaxation (12 atoms, 20 k-points, 5 steps): 84 s on 16 vCPUs (AMD EPYC)", "notes_on_the_results": {"notes": ["Its formation energy is from bcc Cs (space group Im-3m), hcp Y (space group P6_3/mmc, antiferromagnetic in the lowest state that our search found in HSE06+D3, unlike the real metal), hcp Cd (space group P6_3/mmc) and trigonal Se (space group P3_121)."]}}, {"method": "HSEsol", "program": "our DFT code", "values": {"formation energy": -1.566}, "volume_above_measured_percent": -0.3, "vCPU_hours": 3.3, "longest_run": "Our DFT code, HSEsol relaxation (12 atoms, 20 k-points, 6 steps): 11 min on 16 vCPUs (AMD EPYC)", "notes_on_the_results": {"notes": ["Its formation energy is from bcc Cs (space group Im-3m), hcp Y (space group P6_3/mmc, ferromagnetic in the lowest state that our search found in HSEsol, unlike the real metal), hcp Cd (space group P6_3/mmc) and trigonal Se (space group P3_121)."]}}, {"method": "PBE0", "program": "our DFT code", "values": {"formation energy": -1.57}, "volume_above_measured_percent": 4.6, "vCPU_hours": 0.63, "longest_run": "Our DFT code, PBE0 relaxation (12 atoms, 20 k-points, 5 steps): 92 s on 16 vCPUs (AMD EPYC)", "notes_on_the_results": {"notes": ["Its formation energy is from bcc Cs (space group Im-3m), hcp Y (space group P6_3/mmc, ferromagnetic in the lowest state that our search found in PBE0, unlike the real metal), hcp Cd (space group P6_3/mmc) and trigonal Se (space group P3_121)."]}}, {"method": "r²SCAN0", "program": "our DFT code", "values": {"formation energy": -1.711}, "volume_above_measured_percent": 3.4, "vCPU_hours": 0.66, "longest_run": "Our DFT code, r²SCAN0 single point with band energies (12 atoms, 24 k-points, bands at 1 k-point): 44 s on 16 vCPUs (Intel Xeon)", "notes_on_the_results": {"notes": ["Its formation energy is from bcc Cs (space group Im-3m), hcp Y (space group P6_3/mmc, antiferromagnetic in the lowest state that our search found in r²SCAN0, unlike the real metal), hcp Cd (space group P6_3/mmc) and trigonal Se (space group P3_121)."]}}, {"method": "r²SCANh", "program": "our DFT code", "values": {"formation energy": -1.655}, "volume_above_measured_percent": 3.7, "vCPU_hours": 0.43, "longest_run": "Our DFT code, r²SCANh relaxation (12 atoms, 20 k-points, 4 steps): 35 s on 16 vCPUs (AMD EPYC)", "notes_on_the_results": {"notes": ["Its formation energy is from bcc Cs (space group Im-3m), hcp Y (space group P6_3/mmc, ferromagnetic in the lowest state that our search found in r²SCANh, unlike the real metal; the moments lower it by about 75 meV per atom), hcp Cd (space group P6_3/mmc) and trigonal Se (space group P3_121)."]}}]}, "without_a_value": [{"methods": ["AM05 in VASP"], "why": "Our set-up doesn't run it."}, {"methods": ["optB88-vdW in VASP"], "why": "Our set-up doesn't run it."}, {"methods": ["r²SCAN-L in VASP"], "why": "Our set-up doesn't run it."}, {"methods": ["OFR2 in VASP"], "why": "Our set-up doesn't run it."}]}